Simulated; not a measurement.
{"formula": "RuRh3Pt12", "space_group": "P4/mmm", "property": "magnetic ground state among collinear orders", "method": {"name": "r²SCAN", "program": "dft", "known_error": "On metals with no moment on V to Ni or in an f shell in our tests, it told rightly whether a magnet has a net moment or is an antiferromagnet in 4 of 7, gave moments to 7 of 18 that have no magnetic order, and made weak magnets' moments several times too large. Its competing phases and elements may have used any of our builds. Put on one zero, their energies agreed within 0.13 meV per atom in nine of ten, but about one magnetic run in fifty ended in another state."}, "notes": ["The moments are spins alone, and a site's is that within a sphere whose radius is about 0.4 of its atom's shortest bond.", "A label such as Rh1 counts that element's sites, in the structure's order.", "The values with spin–orbit coupling rest on a further run, with no atom moved and the spins started along c. All the others leave it out.", "The magnetic orders were compared without spin–orbit coupling, which is strong on Ru, and can change which is lowest.", "r²SCAN can give a metal moments that are too large, or that the real one lacks, and can choose the wrong order."], "caution": "Some of these results are doubtful; see the notes after them.", "values": {"magnetic_order": "antiferromagnetic", "kind_of_order_is_decided_in_this_method": true, "net_moment_μB_per_formula_unit": 0.0, "site_moments_μB": {"Ru": [1.7, -1.7], "Rh1": [0.56, -0.56], "Rh2": [0.19, -0.19], "Pt4": [0.05, -0.05, 0.0]}, "with_spin_orbit": {"sizes_of_spin_moments_μB": {"Ru": 1.51, "Rh": {"from": 0.08, "to": 0.28}}}, "without_it_on_the_same_k_points": {"sizes_of_spin_moments_μB": {"Ru": 1.7, "Rh": {"from": 0.09, "to": 0.52}}}, "list_of_orders": [{"order": "parallel spins (0.5 μB on only 2/3 of the Rh)", "energy_meV_per_magnetic_atom": 0}, {"order": "spins opposed in half of the Ru–Ru pairs at 3.91 Å and half of the Rh1–Rh1 pairs at 3.91 Å (0.6 μB on only 1/3 of the Rh)", "energy_meV_per_magnetic_atom": 24}, {"order": "spins opposed in none of the Ru–Ru pairs at 3.91 Å, none of the Rh2–Rh2 pairs at 3.91 Å and all of the Rh2–Ru pairs at 3.92 Å (1.1 μB on Ru and 0.3 μB on only 2/3 of the Rh)", "energy_meV_per_magnetic_atom": 24}]}, "structure": {"cell": {"a": 3.912, "c": 15.619}, "sites": [["Ru", "1a", 0, 0, 0], ["Rh", "1b", 0, 0, 0.5], ["Rh", "2g", 0, 0, 0.2507], ["Pt", "1c", 0.5, 0.5, 0], ["Pt", "1d", 0.5, 0.5, 0.5], ["Pt", "2h", 0.5, 0.5, 0.2499], ["Pt", "4i", 0, 0.5, 0.1242], ["Pt", "4i", 0, 0.5, 0.3752]], "relaxed_in": "r²SCAN", "starting_structure": "a calculated one from the Alexandria database"}, "ground_state": {"method": "r²SCAN", "program": "dft", "energy_above_hull_meV_per_atom": 21}, "notes_on_the_results": {"notes": ["By their coarse meshes of k-points, the list's energies can be several meV off.", "Spins are opposed in half of the Ru–Ru pairs at 3.91 Å and in all at 5.53 Å. The spins form alternating (100) layers, 3.9 Å apart.", "This is the lowest state found from nine collinear starts. The list's distances and energies, per Ru, are from rougher runs with fewer k-points, on the structure relaxed from parallel spins. The order that ends lowest has half of Ru–Ru at 3.91 Å, half of Rh1–Rh1 at 3.91 Å, half of Rh2–Rh2 at 3.91 Å and none of Rh2–Ru at 3.92 Å opposed. With the two compared states relaxed and with the full k-points, this state lies 57 meV per Ru below the state that parallel spins led to. The list leaves out further states, from +35 up."]}}